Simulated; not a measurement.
{"formula": "Cs2Co3FeF12", "space_group": "R-3m", "property": "Bader charges", "method": {"name": "r²SCAN+U (U = 2.3 eV on Co and 2.5 eV on Fe), with Bader's analysis of the density", "program": "our DFT code", "known_error": "In our tests on over 100 crystals, our DFT code's and VASP's mean charges of an element differed by 0.01 e in the median, and by about 0.3 e at most, in perchlorates, where our DFT code's match a calculation with all the electrons."}, "notes": ["A Bader charge is not an oxidation state: in a salt it's usually smaller, and in an alloy it also counts how the atoms share the space.", "Our own script averages the atoms' charges, and gives any maximum of the density on a bond between two like atoms of a non-metal or metalloid to those atoms.", "Electrons between the atoms, as in an electride, count as an atom's unless the density has a maximum there.", "The remaining notes are on the crystal's structure and ground state.", "r²SCAN+U can choose the wrong magnetic order, or give one to a crystal that really has none."], "caution": "The crystal's structure or ground state is in some doubt; see the notes after the results.", "structure": {"cell": {"a": 7.312, "c": 18.201}, "sites": [["Cs", "6c", 0, 0, 0.378], ["Co", "9d", 0.5, 0, 0.5], ["Fe", "3a", 0, 0, 0], ["F", "18h", 0.1264, 0.8736, 0.9405], ["F", "18h", 0.1293, 0.8707, 0.191]], "relaxed_in": "r²SCAN+U (U = 2.3 eV on Co and 2.5 eV on Fe)", "starting_structure": "a guess, made by putting other elements into another crystal's structure, and relaxing or resizing it with learned potentials"}, "values": {"mean_charges_e": {"Cs": 0.95, "Co": 1.74, "Fe": 2.14, "F": -0.77}, "mean_basin_volumes_Å3": {"Cs": 37.9, "Co": 8.2, "Fe": 7.1, "F": 14.4}}, "ground_state": {"method": "r²SCAN+U", "program": "our DFT code", "energy_above_hull_meV_per_atom": 1, "magnetic_order": "ferrimagnetic"}, "notes_on_the_results": {"notes": ["The remaining notes are on the crystal's structure and ground state.", "The ground state's Fermi level lies about 0.3 eV below a gap of about 1.6 eV, with 1 hole between them for every 18 atoms.", "The crystal comes out as a metal with its U, which suits insulators: a U favours moments, and an order of charges or orbitals that would open a gap can be missed."]}, "run_times": {"this_property": ["Our DFT code, r²SCAN+U single point with Bader charges (18 atoms, 7×7×7 k-mesh, spin-polarised): 44 s on 16 vCPUs (Intel Xeon)."]}}